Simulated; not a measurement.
{"formula": "Ge", "space_group": "Fd-3m", "property": "relaxed structure and ground state", "method": {"name": "r²SCAN+rVV10", "program": "dft", "in_general": "The crystal is relaxed with density functional theory in a plane-wave PAW code, using r²SCAN+rVV10, with spin. That is r²SCAN, a meta-GGA functional, with the nonlocal rVV10 term for dispersion forces. DFT starts from a learned potential's guess (PET-MAD or PET-OMat) where that lies near the starting structure, and from the starting structure too where the guess goes far. A few collinear magnetic orders are tried wherever a moment survives, and the relaxation keeps the starting symmetry unless such an order lowers it. All this is at 0 K, for perfectly ordered crystals, without zero-point energy, spin–orbit coupling or a Hubbard U."}, "structure": {"origin_choice": 2, "cell": {"a": 5.653}, "sites": [["Ge", "8a", 0.125, 0.125, 0.125]], "relaxed_in": "r²SCAN+rVV10", "starting_structure": "a measured one from the Crystallography Open Database", "before_relaxation": {"space_group": "Fd-3m", "origin_choice": 2, "cell": {"a": 5.658}, "sites": [["Ge", "8a", 0.125, 0.125, 0.125]]}}, "values": {"volume_Å3_per_atom": 22.58, "density_g_per_cm3": 5.34, "formation_energy_eV_per_atom": 0.0, "cohesive_energy_eV_per_atom": 4.06, "band_gap_eV": 0.45, "least_direct_gap_eV": 0.47, "magnetic_order": "none"}, "measured": ["Measured at 298 K: a = 5.658 Å (Hom et al., Journal of Applied Crystallography, 1975; COD 9011999). The relaxed volume is 0.3% smaller."], "notes_on_the_results": {"notes": ["Relaxed Ge: space group Fd-3m, 2 atoms in the primitive cell, 22.58 Å³ per atom, 5.34 g/cm³", "Neighbours: Ge has 4 Ge at 2.45 Å [tetrahedron].", "Formation energy: 0.000 eV per atom, from Ge (space group Fd-3m).", "Magnetism: no moments survive from a start with parallel spins.", "Band gap (r²SCAN+rVV10): 0.45 eV, indirect, from Γ to L. The least direct gap is 0.47 eV, at Γ."]}, "run_times": {"this_calculation": ["r²SCAN+rVV10 single point, 2 runs (2 atoms): 5 s (1,024 k-points) and 10 s (6×6×6 k-mesh, spin-polarised) on 4 vCPUs (Intel Xeon).", "r²SCAN+rVV10 relaxation (2 atoms, 7×7×7 k-mesh, 4 steps): 5 s on 4 vCPUs (Intel Xeon).", "r²SCAN+rVV10 single point with band energies, 3 runs (2 atoms, 8×8×8 k-mesh): from 2 s (bands at 12 k-points) to 4 s (bands at 11 k-points) on 4 vCPUs (Intel Xeon), summing to 9 s.", "Together these used 1.9 vCPU-minutes."]}}